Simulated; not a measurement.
{"title": "SiH₂Cl₂(g) → SiHCl₂* + H*, at the two atoms of one dimer (bare Si and bare Ge) on otherwise H-covered Si(001)-2×1", "sort": "dissociative adsorption", "process": "epitaxy on Si from the vapour, or its doping, pretreatment or contamination", "equation": "SiH₂Cl₂(g) → SiHCl₂* + H*", "surface": "H-covered Si(001)-2×1: rows of dimers, eight to a cell. Each dangling bond bears H, except at the reacting site. The site is the two atoms of one dimer (Si and Ge), which are bare. What it costs to uncover a site isn't counted. In the equation, * marks a group on the surface.", "molecules": ["dichlorosilane"], "series": [{"series": "dissociative adsorption, as the site's atoms change (reaction: SiH₂Cl₂(g) → SiHCl₂* + H*; crystal: Si; face: (001)-2×1; cover of the other sites: H; site: the two atoms of one dimer)", "what_changes": "the site's atoms", "here": "at the two atoms of one dimer (bare Si and bare Ge)"}, {"series": "dissociative adsorption, as the reaction changes (crystal: Si; face: (001)-2×1; cover of the other sites: H; at the two atoms of one dimer (bare Si and bare Ge))", "what_changes": "the reaction", "here": "SiH₂Cl₂(g) → SiHCl₂* + H*"}, {"series": "dissociative adsorption, as the cover of the other sites changes (reaction: SiH₂Cl₂(g) → SiHCl₂* + H*; crystal: Si; face: (001)-2×1; at the two atoms of one dimer (bare Si and bare Ge))", "what_changes": "the cover of the other sites", "here": "H"}, {"series": "dissociative adsorption, as the face changes (reaction: SiH₂Cl₂(g) → SiHCl₂* + H*; crystal: Si; cover of the other sites: H; site's atoms: Si and Ge)", "what_changes": "the face", "here": "(001)-2×1, at the two atoms of one dimer (bare Si and bare Ge)"}], "method": {"slab": "The slab has 7 atomic layers, and was built at the bulk's r²SCAN+rVV10 lattice constants. Its lowest two layers are held, as is the underside's ending of H. The top's reconstruction and cover were chosen, and weren't tested against others. For this record DFT relaxed all but the 64 held atoms of the slab's 158 (GeSi₁₁₁H₄₆), in a periodic cell of 15.37 by 15.37 Å at 90° (2.36 nm²) that is 27.5 Å high.", "dft": "Plane-wave PAW DFT in our DFT code, with a cutoff of 510 eV (around which the plane waves fade out), the single k-point (0.25, 0.25), Gaussian smearing of 0.02 eV and a dipole correction. Each gas is one molecule in a box, at the same cutoff. Structures were converged on r²SCAN+rVV10's own forces, to 0.03 eV/Å unless a doubt says otherwise, by our optimiser, in which a learned potential only chooses the next point. Each energy is then a single point with a search for lower electronic states, magnetic ones included. The values in HSE06-D3(BJ), rev-vdW-DF2, RPBE and ωB97M-V are such single points on r²SCAN+rVV10's structures, and not those methods' own minima or saddles. RPBE has no dispersion term, so can put a state that dispersion binds, as it does a large adsorbed molecule, far too high.", "search": "Paths were searched with the potential PET-MAD (PET-MAD-S 1.6, learned from r²SCAN without spin), with D3(BJ) added. From 2 choices of reacting atoms it relaxed 97 poses with the bonds half made, tried to climb from 9 of them to saddles, and drove the bonds from 10 other starts, and found 9 paths, repeats included. The choices were of these sorts: SiHCl₂ goes to the Si atom and H to the Ge atom; SiHCl₂ goes to the Ge atom and H to the Si atom. 4 of the lowest paths were then tried in DFT. The record gives one that runs downhill from the gas if there is one, and otherwise the lowest, preferring those without side reactions. Each saddle has a negative curvature in DFT, and was followed down on both sides. A lower path, or another reaction altogether, may exist. Any barrier between the gas and the path's start wasn't searched for in DFT.", "zero_point_terms": "They are harmonic, from the vibrations of 11 atoms at and around the reacting bonds, with all the others held. Each is for r²SCAN+rVV10's own states, and needn't suit a method whose value is between others.", "warnings": "The optimiser's points go through the program's interface for dynamics, which can warn of a trajectory's energy whenever the search jumps to an unrelated structure. A real change of electronic state at a given structure shows against its single point, and is then listed as a doubt."}, "known_errors": ["This sort of step missed our check against measurements. Against 3 measured activation energies of hydrides' and HCl's sticking on Si(001) and Ge(001), with zero-point terms added and the lowest of our mechanisms for each, r²SCAN+rVV10 was off by 0.33 eV on average (98% of their mean size), and too low in each. On the same structures the error was 0.26 eV (77%) in HSE06-D3(BJ), 0.21 eV (62%) in rev-vdW-DF2, 0.19 eV (57%) in RPBE. An apparent activation energy of sticking is only a rough measure of the saddle's energy from the gas.", "In 94 random steps of this kind, a second search with two to four times the tries found a path more than 0.1 eV lower, or one with no barrier, in 6, where barriers averaged 1.0 eV. Six slower ones hadn't ended, and neither search can find a mechanism that wasn't among its routes.", "On our structures, mostly of non-metals, VASP's single points repeated 133 of r²SCAN+rVV10's barriers to 0.008 eV on average (1% of their mean size), and 159 reaction energies to 0.012 eV (1%). A finer k-mesh moved such values by under 0.01 eV on average (under 1%), and by 0.17 eV at most.", "Energies are electronic ones, extrapolated to no smearing, with no zero-point, thermal or entropy terms and no spin–orbit coupling. They hold for this slab and coverage, and the slab's size wasn't varied for this case."], "reacting_bonds": {"site_and_mechanism": "SiHCl₂ goes to the Ge atom and H to the Si atom", "bonds_to_form": ["Si159–Ge12", "H162–Si11"], "bonds_to_break": ["Si159–H162"]}, "outcome": "One saddle was found on the path.", "values": [{"quantity": "barrier", "definition": "The energy of the saddle less that of the path's start.", "eV": {"r²SCAN+rVV10": 0.18, "HSE06-D3(BJ)": 0.2, "rev-vdW-DF2": 0.26, "RPBE": 0.32, "ωB97M-V": 0.29}, "agreement": "The slab's 4 methods with dispersion span 0.11 eV, or 61% of r²SCAN+rVV10's value.", "zero_point_term_to_add_eV": {"r²SCAN+rVV10": -0.02}}, {"quantity": "saddle's energy from the gas", "definition": "The energy of the saddle less that of the reactants apart. It's negative where the saddle lies below the gas's level.", "eV": {"r²SCAN+rVV10": -0.21, "HSE06-D3(BJ)": -0.33, "rev-vdW-DF2": -0.1, "RPBE": 0.47, "ωB97M-V": -0.15}, "agreement": "The slab's 4 methods with dispersion agree on the sign, and span 0.23 eV, or 110% of r²SCAN+rVV10's value. RPBE, without dispersion, has the opposite sign to r²SCAN+rVV10.", "zero_point_term_to_add_eV": {"r²SCAN+rVV10": -0.01}}, {"quantity": "reverse barrier", "definition": "The energy of the saddle less that of the path's end.", "eV": {"r²SCAN+rVV10": 2.01, "HSE06-D3(BJ)": 2.03, "rev-vdW-DF2": 1.86, "RPBE": 1.84, "ωB97M-V": 2.21}, "agreement": "The slab's 4 methods with dispersion span 0.35 eV, or 17% of r²SCAN+rVV10's value.", "zero_point_term_to_add_eV": {"r²SCAN+rVV10": -0.03}}, {"quantity": "largest rise", "definition": "Each method's own largest rise from one state to a later one, between the reactants and the products, among the states that it calculated. In r²SCAN+rVV10 it's from the path's start to the saddle.", "eV": {"r²SCAN+rVV10": 0.18, "HSE06-D3(BJ)": 0.2, "rev-vdW-DF2": 0.26, "RPBE": 0.47, "ωB97M-V": 0.29}, "agreement": "The slab's 4 methods with dispersion span 0.11 eV, or 61% of r²SCAN+rVV10's value.", "zero_point_term_to_add_eV": {"r²SCAN+rVV10": -0.02}}, {"quantity": "adsorption energy", "definition": "The energy of the path's start less that of the reactants apart. It's negative where the gas binds, before it reacts. Only places near the reacting sites were searched.", "eV": {"r²SCAN+rVV10": -0.39, "HSE06-D3(BJ)": -0.52, "rev-vdW-DF2": -0.36, "RPBE": 0.15, "ωB97M-V": -0.44}, "agreement": "The slab's 4 methods with dispersion agree on the sign, and span 0.16 eV, or 41% of r²SCAN+rVV10's value. RPBE, without dispersion, has the opposite sign to r²SCAN+rVV10.", "zero_point_term_to_add_eV": {"r²SCAN+rVV10": 0.01}}, {"quantity": "reaction energy", "definition": "The energy of the path's end less that of the reactants apart. It's negative where the step releases energy. The product is the minimum in which this path ends, and may not be the lowest.", "eV": {"r²SCAN+rVV10": -2.23, "HSE06-D3(BJ)": -2.36, "rev-vdW-DF2": -1.96, "RPBE": -1.37, "ωB97M-V": -2.36}, "agreement": "The slab's 4 methods with dispersion agree on the sign, and span 0.40 eV, or 18% of r²SCAN+rVV10's value. RPBE, without dispersion, has the same sign as r²SCAN+rVV10.", "zero_point_term_to_add_eV": {"r²SCAN+rVV10": 0.02}}], "rate_constants": {"about": "log₁₀ of rates in s⁻¹ over one saddle at one site, by harmonic transition-state theory. Each takes its method's energies, and r²SCAN+rVV10's quantum vibrations of the atoms that the zero-point terms cover, with those under 50 cm⁻¹ raised to that. The spread is that of the methods with dispersion. It isn't the whole error, since tunnelling, other paths, anharmonic motion and the other atoms' entropy are left out. None is given where a barrier is too low for the theory, or from a molecule that the method binds by under 3kT. They haven't been checked against measurements, and aren't rates of growth or etching.", "tables": [{"of": "From the gas over the saddle. It's for a free site and an ideal gas at 1 Torr, and holds while adsorbed molecules mostly desorb again. None is given where they would mostly fill the site.", "rates": [{"celsius": 400, "log10_per_second": {"r²SCAN+rVV10": 2.3, "HSE06-D3(BJ)": 3.1, "rev-vdW-DF2": 1.4, "RPBE": -2.8, "ωB97M-V": 1.8}, "spread_in_decades": 1.7}, {"celsius": 600, "log10_per_second": {"r²SCAN+rVV10": 2.1, "HSE06-D3(BJ)": 2.7, "rev-vdW-DF2": 1.4, "RPBE": -1.8, "ωB97M-V": 1.7}, "spread_in_decades": 1.3}, {"celsius": 800, "log10_per_second": {"r²SCAN+rVV10": 2.0, "HSE06-D3(BJ)": 2.5, "rev-vdW-DF2": 1.5, "RPBE": -1.2, "ωB97M-V": 1.7}, "spread_in_decades": 1.0}, {"celsius": 1000, "log10_per_second": {"r²SCAN+rVV10": 2.0, "HSE06-D3(BJ)": 2.4, "rev-vdW-DF2": 1.5, "RPBE": -0.7, "ωB97M-V": 1.7}, "spread_in_decades": 0.9}]}, {"of": "From the path's start over the saddle. The molecule can desorb instead, so this doesn't rank gases by how readily they react.", "rates": [{"celsius": 400, "log10_per_second": {"r²SCAN+rVV10": 10.8, "HSE06-D3(BJ)": 10.7, "rev-vdW-DF2": 10.2, "RPBE": null, "ωB97M-V": 10.0}, "spread_in_decades": 0.8}, {"celsius": 600, "log10_per_second": {"r²SCAN+rVV10": 11.1, "HSE06-D3(BJ)": 11.0, "rev-vdW-DF2": 10.6, "RPBE": null, "ωB97M-V": 10.5}, "spread_in_decades": 0.6}, {"celsius": 800, "log10_per_second": {"r²SCAN+rVV10": 11.3, "HSE06-D3(BJ)": 11.2, "rev-vdW-DF2": 10.9, "RPBE": null, "ωB97M-V": 10.8}, "spread_in_decades": 0.5}, {"celsius": 1000, "log10_per_second": {"r²SCAN+rVV10": 11.4, "HSE06-D3(BJ)": 11.3, "rev-vdW-DF2": 11.1, "RPBE": null, "ωB97M-V": 11.0}, "spread_in_decades": 0.4}]}, {"of": "Backwards from the path's end over the saddle.", "rates": [{"celsius": 400, "log10_per_second": {"r²SCAN+rVV10": -2.0, "HSE06-D3(BJ)": -2.2, "rev-vdW-DF2": -0.9, "RPBE": -0.8, "ωB97M-V": -3.5}, "spread_in_decades": 2.6}, {"celsius": 600, "log10_per_second": {"r²SCAN+rVV10": 1.4, "HSE06-D3(BJ)": 1.3, "rev-vdW-DF2": 2.3, "RPBE": 2.4, "ωB97M-V": 0.3}, "spread_in_decades": 2.0}, {"celsius": 800, "log10_per_second": {"r²SCAN+rVV10": 3.5, "HSE06-D3(BJ)": 3.4, "rev-vdW-DF2": 4.2, "RPBE": 4.3, "ωB97M-V": 2.6}, "spread_in_decades": 1.6}, {"celsius": 1000, "log10_per_second": {"r²SCAN+rVV10": 5.0, "HSE06-D3(BJ)": 4.9, "rev-vdW-DF2": 5.6, "RPBE": 5.7, "ωB97M-V": 4.2}, "spread_in_decades": 1.4}]}]}, "notes": ["HSE06-D3(BJ)'s values are less sure, since the program warned of the surface before the step (dispersion reference change)."], "states": {"about": "All of these are r²SCAN+rVV10's, unless a key names another method. An atom's number is its place in the cell, and a bonded neighbour is any atom within about 1.3 times the sum of the covalent radii, which at a saddle can be a mere contact. Energies count from the surface before the step, with any arriving gas far away. An imaginary wavenumber is from DFT's curvature along a direction that the optimiser's model gave, so its size is a lower limit. Stiff vibrations are the harmonic ones above 1300 cm⁻¹, of the atoms around the reacting bonds alone. Bader's charges are left out where their basins were doubtful, and on a slab with covalent bonds between like atoms, where their signs can mislead. Löwdin's are on another scale, and are too positive by the electrons that their orbitals miss, as their mean shows. A slab's gap and edges are those of the whole thin slab at its k-points, surface states and underside included, so they aren't the material's own. Those points omit Γ, so they can overstate even the slab's gap, and serve only to compare states. Where a molecule has no bound empty level, its LUMO is a state of its box. The dipole is the whole cell's, and is positive where its positive end is on top.", "in_order": [{"state": "the surface before the step", "is": "a minimum", "bonded_neighbours_Å": {"Si11": "Si23 2.33, Si27 2.33, Ge12 2.40", "Ge12": "Si11 2.40, Si24 2.46, Si28 2.46"}, "loewdin_charges_e": {"Si11": 0.26, "Ge12": -0.19, "mean of all atoms": 0.04}, "gap_eV": {"r²SCAN+rVV10": 1.22, "HSE06-D3(BJ)": 1.63}, "band_edges_from_the_vacuum_eV": {"r²SCAN+rVV10": {"highest_filled": -5.27, "lowest_empty": -4.05}, "HSE06-D3(BJ)": {"highest_filled": -5.46, "lowest_empty": -3.83}}, "dipole_e_Å": 0.15}, {"state": "the arriving gas", "is": "a molecule of SiH₂Cl₂", "lengths_Å": {"Si159–H162": 1.47}, "stiff_vibrations_per_cm": [2268, 2280], "bonded_neighbours_Å": {"Si159": "H162 1.47, H163 1.47, Cl160 2.04, Cl161 2.04", "H162": "Si159 1.47"}, "loewdin_charges_e": {"Si159": 0.97, "H162": -0.08, "mean of all atoms": 0.07}, "homo_lumo_gap_eV": {"r²SCAN+rVV10": 7.38, "HSE06-D3(BJ)": 8.03}}, {"state": "the path's start", "is": "a minimum", "energy_eV": -0.39, "lengths_Å": {"Si159–Ge12": 3.73, "H162–Si11": 1.85, "Si159–H162": 1.53}, "stiff_vibrations_per_cm": [1887, 2302], "bonded_neighbours_Å": {"Si11": "H162 1.85, Si23 2.34, Si27 2.34, Ge12 2.45", "Ge12": "Si11 2.45, Si24 2.46, Si28 2.46", "Si159": "H163 1.47, H162 1.53, Cl161 2.02, Cl160 2.03", "H162": "Si159 1.53, Si11 1.85"}, "loewdin_charges_e": {"Si11": 0.24, "Ge12": -0.24, "Si159": 1.0, "H162": -0.1, "mean of all atoms": 0.04}, "gap_eV": {"r²SCAN+rVV10": 1.56, "HSE06-D3(BJ)": 1.98}, "dipole_e_Å": 0.34}, {"state": "the saddle", "is": "a saddle", "energy_eV": -0.21, "lengths_Å": {"Si159–Ge12": 2.8, "H162–Si11": 1.62, "Si159–H162": 1.66}, "angles_deg": {"H162–Si159–Ge12": 87, "Si159–H162–Si11": 110}, "imaginary_wavenumber_per_cm": 62, "stiff_vibrations_per_cm": [1667, 2245], "bonded_neighbours_Å": {"Si11": "H162 1.62, Si27 2.34, Si23 2.35, Si159 2.68, Ge12 2.46", "Ge12": "Si28 2.44, Si24 2.44, Si11 2.46, Si159 2.80", "Si159": "H163 1.47, H162 1.66, Cl161 2.04, Cl160 2.10, Si11 2.68, Ge12 2.80", "H162": "Si11 1.62, Si159 1.66"}, "loewdin_charges_e": {"Si11": 0.22, "Ge12": -0.24, "Si159": 0.94, "H162": -0.04, "mean of all atoms": 0.04}, "gap_eV": {"r²SCAN+rVV10": 1.81, "HSE06-D3(BJ)": 2.23}, "dipole_e_Å": 0.03}, {"state": "the path's end", "is": "a minimum", "energy_eV": -2.23, "lengths_Å": {"Si159–Ge12": 2.36, "H162–Si11": 1.49, "Si159–H162": 3.7}, "stiff_vibrations_per_cm": [2163, 2223], "bonded_neighbours_Å": {"Si11": "H162 1.49, Si23 2.35, Si27 2.35, Ge12 2.45", "Ge12": "Si159 2.36, Si24 2.40, Si28 2.40, Si11 2.45", "Si159": "H163 1.48, Cl161 2.06, Cl160 2.06, Ge12 2.36", "H162": "Si11 1.49"}, "loewdin_charges_e": {"Si11": 0.18, "Ge12": -0.13, "Si159": 0.83, "H162": -0.04, "mean of all atoms": 0.04}, "gap_eV": {"r²SCAN+rVV10": 1.98, "HSE06-D3(BJ)": 2.44}, "dipole_e_Å": 0.02}]}, "structures": {"about": "Positions in Å of the reacting groups and the atoms that hold them, with the vacuum along +z. The slab is periodic in its plane, so two bonded atoms may be printed a cell apart. The minima and saddles are r²SCAN+rVV10's.", "the path's start": "Si11 8.70 7.68 14.64; Ge12 11.03 7.69 15.37; Si23 7.79 5.72 13.74; Si24 11.42 5.83 13.81; Si27 7.80 9.65 13.74; Si28 11.42 9.55 13.81; Si159 8.08 8.13 17.61; Cl160 6.32 8.79 18.36; Cl161 8.75 6.50 18.59; H162 7.71 7.65 16.20; H163 9.07 9.21 17.57", "the saddle": "Si11 8.61 7.69 14.68; Ge12 11.00 7.69 15.25; Si23 7.80 5.70 13.74; Si24 11.41 5.78 13.79; Si27 7.79 9.67 13.73; Si28 11.41 9.59 13.79; Si159 9.12 7.98 17.30; Cl160 7.43 8.48 18.44; Cl161 9.73 6.23 18.15; H162 7.95 7.65 16.16; H163 9.87 9.24 17.47", "the path's end": "Si11 8.35 7.69 14.99; Ge12 10.80 7.69 15.02; Si23 7.80 5.75 13.77; Si24 11.43 5.73 13.78; Si27 7.79 9.62 13.77; Si28 11.43 9.64 13.77; Si159 11.41 7.74 17.30; Cl160 10.50 9.35 18.19; Cl161 10.72 6.04 18.23; H162 7.83 7.68 16.38; H163 12.86 7.84 17.59"}, "run_times": ["relaxations with the learned potential PET-MAD and D3(BJ) (158 atoms): 25 s on 8 vCPUs (Intel Xeon).", "r²SCAN+rVV10 relaxation in our DFT code, with the learned potential PET-MAD choosing the steps, 6 runs (158 to 163 atoms): 40 to 74 s each on 16 vCPUs (AMD EPYC).", "r²SCAN+rVV10 single point in our DFT code, with a search for lower electronic states, 9 runs (158 to 163 atoms): 86 to 140 s each on 16 vCPUs (AMD EPYC).", "search for the step's paths with the learned potential PET-MAD and D3(BJ) (163 atoms): 3,288 s on 16 vCPUs (AMD EPYC).", "r²SCAN+rVV10 relaxation of a molecule in our DFT code, with the learned potential PET-MAD choosing the steps (5 atoms): 17 s on 8 vCPUs (AMD EPYC).", "r²SCAN+rVV10 single point of a molecule in our DFT code, with a search for lower electronic states (5 atoms): 21 s on 8 vCPUs (AMD EPYC).", "r²SCAN+rVV10 search for saddles and their ends in our DFT code, with the learned potential PET-MAD choosing the steps (163 atoms): 1,101 s on 16 vCPUs (AMD EPYC).", "rev-vdW-DF2 single point of a molecule in our DFT code, with a search for lower electronic states (5 atoms): 11 s on 8 vCPUs (AMD EPYC).", "RPBE single point of a molecule in our DFT code, with a search for lower electronic states (5 atoms): 7 s on 8 vCPUs (AMD EPYC).", "HSE06-D3(BJ) single point of a molecule in our DFT code, with a search for lower electronic states (5 atoms): 16 s on 8 vCPUs (AMD EPYC).", "ωB97M-V single point of a molecule in our DFT code, with a search for lower electronic states (5 atoms): 42 s on 8 vCPUs (AMD EPYC).", "rev-vdW-DF2 single point in our DFT code, with a search for lower electronic states (158 atoms): 63 s on 16 vCPUs (AMD EPYC).", "RPBE single point in our DFT code, with a search for lower electronic states (158 atoms): 65 s on 16 vCPUs (AMD EPYC).", "HSE06-D3(BJ) single point in our DFT code, with a search for lower electronic states (158 atoms): 22 s on one H200.", "ωB97M-V single point in our DFT code, with a search for lower electronic states (158 atoms): 79 s on one H200.", "rev-vdW-DF2 single points on 3 structures in our DFT code, with a search for lower electronic states (163 atoms): 274 s on 16 vCPUs (AMD EPYC).", "RPBE single points on 3 structures in our DFT code, with a search for lower electronic states (163 atoms): 164 s on 16 vCPUs (AMD EPYC).", "HSE06-D3(BJ) single points on 3 structures in our DFT code, with a search for lower electronic states (163 atoms): 63 s on one H200.", "ωB97M-V single points on 3 structures in our DFT code, with a search for lower electronic states (163 atoms): 226 s on one H200.", "r²SCAN+rVV10 force constants by finite differences in our DFT code, 4 runs (158 to 163 atoms): 364 to 789 s each on 16 vCPUs (AMD EPYC).", "r²SCAN+rVV10 force constants by finite differences in our DFT code (5 atoms): 58 s on 8 vCPUs (AMD EPYC)."]}